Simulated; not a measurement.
{"formula": "NaFeF3", "space_group": "Pnma", "property": "lattice thermal conductivity", "of": {"temperature_K": 300}, "method": {"name": "the phonons' Boltzmann equation with three-phonon, four-phonon and isotope scattering but none by spins, and wave-like tunnelling between branches, on forces from r²SCAN+U", "program": "The DFT code, phono3py 4.13 and FourPhonon 1.3, with our own scripts for the force constants", "known_error": "In our tests near 300 K, some in PBEsol, crystals that were too anharmonic for this method or had imaginary modes came out at 0.3 to 4 times the measured value."}, "notes": ["The crystal is taken as perfectly ordered, and any mixing of its elements on one kind of site, as in a solid solution, would usually lower the conductivity, and greatly if their masses differ widely.", "The forces are those of the antiferromagnetic state that was calculated, at 0 K. Heat that the spins carry is left out, and so is their scattering of phonons. That scattering would lower the lattice's part, above all where the spins are disordered. In our test at 300 K, MnF₂, MnO and MnTe, and NiO and Fe₂O₃ with a U, came out at 0.7 to 1.4 times their measured conductivities, but Cr₂O₃ at 3.4 times.", "An element's sites are numbered in the order in which the structure lists them.", "Wavevectors q are in the reciprocal axes of the conventional cell.", "The remaining notes are on the crystal's structure and ground state.", "In our tests on five chlorides and bromides, the gap in r²SCAN with a U was up to 1.5 eV too narrow. We have tested no fluoride, whose gap may be several eV too narrow.", "r²SCAN+U can choose the wrong magnetic order, or give one to a crystal that really has none."], "caution": "Some of these results are doubtful; see the notes after them.", "structure": {"cell": {"a": 5.639, "b": 7.923, "c": 5.427}, "sites": [["Na", "4c", 0.0581, 0.25, 0.4831], ["Fe", "4a", 0, 0, 0], ["F", "4c", 0.4443, 0.25, 0.6193], ["F", "8d", 0.2069, 0.5636, 0.6868]], "relaxed_in": "r²SCAN+U (U = 2.5 eV on Fe)", "starting_structure": "a calculated one from the Materials Project"}, "values": {"conductivity_W_per_m_K": null}, "ground_state": {"method": "r²SCAN+U", "program": "dft", "energy_above_hull_meV_per_atom": 0, "magnetic_order": "antiferromagnetic"}, "notes_on_the_results": {"notes": ["Those differ slightly, which adds to the error of any difference between the runs, and can by itself fail a check.", "The conductivity isn't settled, since at 300 K the calculated widths of its phonons are on average 8.4% of their frequencies, and we trust this perturbation theory only up to 8%. The fitted force constants give no imaginary phonon.", "The solution itself came to 1.86 W/(m K), as a mean over directions. That and the figures below may be far off, and count as no values. In our tests, crystals that were too anharmonic mostly came out at 0.4 to 0.9 times their measured conductivities, but CuI at 4 times. The force constants were fitted to the forces in 70 randomly displaced supercells, with Born charges found by perturbation theory with PBEsol+U, on the crystal as relaxed in that, with a U of 3.5 eV on Fe.", "By direction, the solution came to 1.93 W/(m K) along a, 1.96 along b and 1.68 along c.", "The heat capacity is 3.03 MJ/(m³ K). In displacements as large as classical thermal motion's, the cubic forces are 27% of the harmonic ones. The strongest bonds set that figure, which says little of a loosely held atom. Over all the modes, most of which carry little heat, the phonons' widths are on average 8.4% of their frequencies. Four-phonon collisions make 20% of the scattering of those that carry the heat.", "Half of the heat is carried by phonons below 63 cm⁻¹, and nine tenths below 330, in a spectrum that reaches 533. Half is carried by free paths of over 2.6 nm, in modes that hold 1.7% of the heat capacity. Half is carried by phonons that are faster than 2.3 km/s, and half by those that live longer than 1.1 ps. These medians follow whichever modes still carry the heat, so more scattering can raise them.", "By frequency, in steps of 50 cm⁻¹ from zero, the shares of the heat are 38, 22, 10, 9, 5, 3, 6 and 3%, with 5% above 400. By branch, counted from the lowest at each wavevector, the first 6 carry 17, 19, 19, 2, 1 and 1%, and the other 54 together 42%.", "These are the 8 modes with the largest shares of the heat on this mesh of 315 wavevectors, each with its number of equivalent wavevectors, its frequency, speed and lifetime, and their joint share: branch 3 at q = (1/7, 0, 0), ×2, 49 cm⁻¹, 5.7 km/s, 5.6 ps, 3.7%; branch 3 at q = (0, 1/5, 0), ×2, 45 cm⁻¹, 5.1 km/s, 6.8 ps, 3.6%; branch 3 at q = (0, 0, 1/9), ×2, 35 cm⁻¹, 5.0 km/s, 7.8 ps, 3.0%; branch 3 at q = (1/7, 1/5, 0), ×4, 63 cm⁻¹, 5.0 km/s, 3.4 ps, 2.8%; branch 2 at q = (0, 1/5, 0), ×2, 20 cm⁻¹, 2.4 km/s, 24 ps, 2.8%; branch 3 at q = (0, 1/5, 1/9), ×4, 53 cm⁻¹, 4.6 km/s, 3.6 ps, 2.5%; branch 2 at q = (1/7, 0, 1/9), ×4, 28 cm⁻¹, 2.6 km/s, 7.6 ps, 1.7%; branch 1 at q = (1/7, 1/5, 1/9), ×8, 33 cm⁻¹, 2.4 km/s, 5.0 ps, 1.7%. The modes nearest Γ also stand for the longer waves that the mesh misses, so their shares, and those of the lowest frequencies, depend on the mesh. The four-phonon rates are sampled at random, so the lifetime and share of a mode that is scattered mostly that way can be far off.", "It would be 19% higher without four-phonon scattering, the same with one isotope of each element, and the same by relaxation times, which treat every collision as resisting the flow. Tunnelling between modes gives 43% of it, or 0.80 W/(m K), which is left out of the shares of the heat above. Our own correction for the longest sound waves, which phono3py's mesh samples poorly, gives 8% of the conductivity. In grains of 100 nm, whose walls scatter every phonon, it is 1.75 W/(m K), or 94% as much. That includes 0.80 W/(m K) of tunnelling, which was calculated again with the walls' scattering added to the modes' widths. Of the heat in those grains, tunnelling aside, half is carried below 76 cm⁻¹ and nine tenths below 339, and the lowest three branches carry 50%. With tunnelling, the conductivity within such a grain is 1.82 W/(m K) along a, 1.82 along b and 1.60 along c. Tunnelling isn't calculated again for the mean values without four-phonon scattering and with one isotope of each element, but is held at 0.80 W/(m K).", "By the fitted force constants, the lowest optical mode at Γ is 68 cm⁻¹, with 59% of its kinetic energy on F (58% on F2), 27% on Fe and 14% on Na; and the lowest mode of the waves that double the cell, at q = (0, 1/2, 0), is 49 cm⁻¹, moving the atoms mostly along c, with 45% of its kinetic energy on F (33% on F2 and 12% on F1), 39% on Fe and 16% on Na. A mode can be low because its atoms are heavy, so these shares needn't show which atom is held most loosely.", "At 300 K its phonons are strongly damped. Heat then also shifts their frequencies, which is left out, and can change the value by a third or more.", "A separate calculation of its harmonic spectrum, by frozen waves, found no imaginary mode at its own wavevectors."]}, "run_times": {"this_property": ["Drawing of randomly displaced supercells: 2 s on 4 vCPUs (Intel Xeon).", "r²SCAN+U single point, 69 runs (spin-polarised): from 1.9 min (60 atoms, 6 k-points) to 79 min (100 atoms, 6 k-points) on 4 vCPUs, summing to 8.6 h.", "r²SCAN+U single point, 2 runs (spin-polarised): 70 s (60 atoms, 2×2×2 k-mesh) and 3.0 min (100 atoms, 4 k-points) on 16 vCPUs (AMD EPYC).", "r²SCAN+U single point (100 atoms, 6 k-points, spin-polarised): 13 s on one H100 GPU.", "r²SCAN+U single point, with its SCF unconverged (60 atoms, 2×2×2 k-mesh, spin-polarised): 16 min on 4 vCPUs (AMD EPYC 9R45).", "r²SCAN+U single point, with its SCF unconverged (100 atoms, 4 k-points, spin-polarised): 9.8 min on 16 vCPUs (AMD EPYC).", "r²SCAN+U single point, 2 runs (spin-polarised): 88 s (60 atoms, 2×2×2 k-mesh) and 1.7 min (100 atoms, 4 k-points) on one H100 GPU.", "PBEsol+U single point, 5 runs (20 atoms, spin-polarised): from 6 s to 33 s (both of those: 24 k-points, light settings) on 4 vCPUs, summing to 1.8 min.", "PBEsol+U search for the lowest filling of the orbitals, 2 runs (20 atoms, 18 k-points, spin-polarised, light settings): 12 to 74 s each on 4 vCPUs (Intel Xeon 6975P-C).", "PBEsol+U relaxation (20 atoms, 36 k-points, spin-polarised, 7 steps): 38 s on 4 vCPUs (AMD EPYC).", "PBEsol+U single point with band energies (20 atoms, 150 k-points, bands at 91 k-points, spin-polarised): 19 s on 16 vCPUs (AMD EPYC).", "PBEsol+U single point with band energies (20 atoms, 150 k-points, bands at 5 k-points, spin-polarised): 38 s on 4 vCPUs (Intel Xeon 6975P-C).", "PBEsol+U DFPT permittivity and Born charges with their ground state (20 atoms, 72 k-points, further k-points of its own for the field's response, spin-polarised): 7.8 min on 4 vCPUs (Intel Xeon 6975P-C).", "phono3py and FourPhonon, phonon Boltzmann transport with three-phonon scattering and randomly sampled four-phonon processes, after a fit of force constants to given forces (20 atoms, 315 three-phonon q-points): 5.5 min on 16 vCPUs (AMD EPYC).", "Together these used 41 vCPU-hours and 3.4 min of an H100."]}}